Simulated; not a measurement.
{"formula": "C19H15N3O", "space_group": "P-1", "property": "relaxed structure and formation energy", "method": {"name": "r²SCAN+rVV10", "program": "dft", "known_error": "On molecular and organic crystals with hydrogen in our tests, none with a Hubbard U, it put 14 formation energies 0.1 eV per atom below their measured enthalpies, and made volumes 5% too small, on average. Its competing phases and elements may have used any of our builds. Put on one zero, their energies agreed within 0.13 meV per atom in nine of ten, but about one magnetic run in fifty ended in another state."}, "notes": ["The hull is built from a list of measured and predicted phases of these elements, in the same method. Most of those were relaxed by a learned potential and then loosely by DFT, which in a few left the potential's cell as it was.", "The formation energy leaves out zero-point energy, which matters with so much hydrogen.", "The cohesive energy is relative to free atoms, and not to free molecules.", "An organic compound can lie far above the hull and still keep, since its bonds change only over high barriers.", "The groups are judged by their atoms' distances, and leave out bonds to metals.", "A label such as C1 counts that element's sites, in the structure's order.", "The formation energy is relative to graphite, H₂ molecules, O₂ molecules and N₂ molecules.", "Our list of phases has no other structure of this formula, so none was compared.", "In a crystal of molecules, the gap in r²SCAN+rVV10 was typically 35 to 45% narrower than by G₀W₀ in our tests."], "values": {"formation_energy_eV_per_atom": 0.019, "energy_above_hull_meV_per_atom": 254, "cohesive_energy_eV_per_atom": 5.21, "band_gap_eV": 3.09, "gap_is_direct": false, "least_direct_gap_eV": 3.12, "density_g_per_cm3": 1.42, "volume_Å3_per_atom": 9.25, "magnetic_order": "none", "covalent_groups_of_non_metals_per_formula_unit": {"C19H15N3O": 1}, "dimensions_of_bonding": 0, "is_polar": false, "nearest_neighbours_Å": {"C–H": 1.08, "C–N": 1.15, "C–O": 1.35, "C–C": 1.39}, "neighbours": {"C1 and C19": "1 N at 1.15 Å and 1 C at 1.46 to 1.47 Å (N–C–C 177 to 179°)", "C2": "1 H at 1.11 Å, 1 N at 1.45 Å and 2 C at 1.50 and 1.58 Å", "C3, C8, C13, C15, C16, C17 and C18": "1 H at 1.08 to 1.09 Å and 2 C at 1.39 to 1.40 Å (C–C–C 117 to 123°)", "C4, C9 and C11": "3 C at 1.39 to 1.52 Å", "C5": "4 C at 1.46 to 1.58 Å", "C6": "3 H at 1.09 Å and 1 O at 1.43 Å", "C7": "2 H at 1.09 and 1.10 Å (108° apart), 1 N at 1.45 Å and 1 C at 1.53 Å (N–C–C 109°)", "C10": "1 O at 1.35 Å and 2 C at 1.39 and 1.40 Å", "C12": "1 N at 1.38 Å and 2 C at 1.39 and 1.40 Å", "C14": "2 H at 1.09 Å (106° apart) and 2 C at 1.51 and 1.53 Å (C–C–C 115°)", "H1, H2, H3, H4, H5, H6, H7, H8, H9, H10, H11, H12, H13, H14 and H15": "1 C at 1.08 to 1.11 Å", "O": "2 C at 1.35 and 1.43 Å (117° apart)", "N1 and N3": "1 C at 1.15 Å", "N2": "3 C (1 at 1.38 and 2 at 1.45 Å)"}, "lowest_mixture_of_other_formulas": [{"formula": "C", "share_of_atoms": 0.474}, {"formula": "NH3", "space_group": "P2_13", "share_of_atoms": 0.21, "formation_energy_eV_per_atom": -0.365, "structure_is_from": "the Materials Project"}, {"formula": "NH3·H2O", "space_group": "Pbca", "share_of_atoms": 0.184, "formation_energy_eV_per_atom": -0.675}, {"formula": "CH4", "space_group": "I-43m", "share_of_atoms": 0.132, "formation_energy_eV_per_atom": -0.258, "structure_is_from": "the Materials Project"}], "energy_above_that_mixture_meV_per_atom": 254}, "structure": {"cell": {"a": 7.24, "b": 7.704, "c": 12.844, "alpha": 81.6, "beta": 86.58, "gamma": 83.24}, "sites": [["C", "2i", 0.0623, 0.3084, 0.2834], ["C", "2i", 0.1549, 0.0687, 0.1708], ["C", "2i", 0.1894, 0.3257, 0.027], ["C", "2i", 0.2019, 0.1438, 0.0593], ["C", "2i", 0.2074, 0.168, 0.262], ["C", "2i", 0.2315, 0.1842, 0.5989], ["C", "2i", 0.2159, 0.7658, 0.131], ["C", "2i", 0.2389, 0.3923, 0.9242], ["C", "2i", 0.2318, 0.0136, 0.3504], ["C", "2i", 0.247, 0.0174, 0.4573], ["C", "2i", 0.258, 0.0265, 0.987], ["C", "2i", 0.2591, 0.8567, 0.3063], ["C", "2i", 0.2983, 0.2767, 0.8523], ["C", "2i", 0.2782, 0.829, 0.0174], ["C", "2i", 0.2831, 0.856, 0.5224], ["C", "2i", 0.3051, 0.0962, 0.8834], ["C", "2i", 0.2952, 0.6954, 0.3705], ["C", "2i", 0.3056, 0.7, 0.478], ["C", "2i", 0.3851, 0.2443, 0.2395], ["H", "2i", 0.0026, 0.0634, 0.1828], ["H", "2i", 0.0674, 0.7465, 0.1369], ["H", "2i", 0.1276, 0.1069, 0.6429], ["H", "2i", 0.1417, 0.4165, 0.0827], ["H", "2i", 0.1976, 0.322, 0.6091], ["H", "2i", 0.1988, 0.7707, 0.9642], ["H", "2i", 0.2338, 0.5329, 0.8991], ["H", "2i", 0.2938, 0.85, 0.6064], ["H", "2i", 0.2952, 0.6398, 0.1589], ["H", "2i", 0.3384, 0.3293, 0.7723], ["H", "2i", 0.3135, 0.5714, 0.3391], ["H", "2i", 0.332, 0.5767, 0.5302], ["H", "2i", 0.3516, 0.0056, 0.8276], ["H", "2i", 0.3707, 0.135, 0.6263], ["H", "2i", 0.424, 0.7796, 0.0034], ["O", "2i", 0.2245, 0.1779, 0.4888], ["N", "2i", 0.052, 0.5797, 0.7014], ["N", "2i", 0.2521, 0.893, 0.1979], ["N", "2i", 0.4725, 0.7006, 0.7744]], "relaxed_in": "r²SCAN+rVV10", "before_relaxation": {"source": "a measured one from the Crystallography Open Database", "space_group": "P-1", "cell": {"a": 7.537, "b": 7.833, "c": 13.157, "alpha": 81.7, "beta": 86.7, "gamma": 83.08}, "sites": [["C", "2i", 0.074, 0.3066, 0.2831], ["C", "2i", 0.1672, 0.0698, 0.1745], ["C", "2i", 0.1915, 0.3202, 0.0311], ["C", "2i", 0.2062, 0.1427, 0.0643], ["C", "2i", 0.2167, 0.1678, 0.2625], ["C", "2i", 0.2214, 0.1925, 0.5913], ["C", "2i", 0.225, 0.7722, 0.1358], ["C", "2i", 0.2293, 0.3837, 0.93], ["C", "2i", 0.2399, 0.0171, 0.3496], ["C", "2i", 0.2494, 0.0216, 0.454], ["C", "2i", 0.2561, 0.0264, 0.9936], ["C", "2i", 0.2676, 0.8633, 0.3072], ["C", "2i", 0.2796, 0.2698, 0.8603], ["C", "2i", 0.2795, 0.832, 0.0252], ["C", "2i", 0.2802, 0.8636, 0.5179], ["C", "2i", 0.2918, 0.0935, 0.8919], ["C", "2i", 0.2996, 0.7057, 0.3706], ["C", "2i", 0.3033, 0.7111, 0.4745], ["C", "2i", 0.3881, 0.2442, 0.2402], ["H", "2i", 0.0391, 0.0576, 0.1826], ["H", "2i", 0.098, 0.7608, 0.1414], ["H", "2i", 0.1305, 0.1263, 0.6253], ["H", "2i", 0.1555, 0.3973, 0.0778], ["H", "2i", 0.1944, 0.3117, 0.6019], ["H", "2i", 0.2099, 0.7794, 0.9809], ["H", "2i", 0.2209, 0.5028, 0.9089], ["H", "2i", 0.2851, 0.8607, 0.5886], ["H", "2i", 0.2893, 0.6595, 0.1586], ["H", "2i", 0.3054, 0.3118, 0.7919], ["H", "2i", 0.3177, 0.601, 0.3439], ["H", "2i", 0.3224, 0.6066, 0.5181], ["H", "2i", 0.3246, 0.0176, 0.844], ["H", "2i", 0.3353, 0.1469, 0.619], ["H", "2i", 0.4043, 0.7895, 0.0136], ["O", "2i", 0.2274, 0.1813, 0.4838], ["N", "2i", 0.0371, 0.5867, 0.7032], ["N", "2i", 0.2651, 0.8976, 0.2005], ["N", "2i", 0.4793, 0.701, 0.7747]]}}, "measured": ["Measured at an unlisted temperature: a = 7.537 Å, b = 7.833 Å, c = 13.157 Å, α = 81.70°, β = 86.70° and γ = 83.08° (Gong et al., Green Chemistry, 2022; COD 7244047). The relaxed volume is 7.8% smaller. In the measured cell, the relaxed fractional coordinates put every atom but H within 0.18 Å of its measured place, and every H within 0.38 Å. A measured place of H is often rough, above all where it was found with X-rays, which hardly see H and put it too near the atom that it is bonded to. One C atom's nearest N in the measured crystal lies at 1.13 Å, and in the relaxed one those two lie 1.15 Å apart. Either the calculation or the measurement may be at fault, since published coordinates are often much less sure than the cell."], "notes_on_the_results": {"notes": ["DFT reaches this structure both by itself and after a learned potential has taken the relaxation's first steps. No distortion of lower symmetry was looked for, except any that an order of spins or orbitals brings, so the crystal may be unstable against one.", "Its volume ends 8% smaller than in the measured structure from which it began. The calculation leaves out thermal and zero-point expansion.", "The strongest bonds, judged by their lengths, form separate C₁₉H₁₅ON₃ groups, and the shortest contact between those is H–H at 2.11 Å. Between atoms other than H it is C–N at 3.24 Å.", "No moments survive from a start with parallel spins.", "The band gap is indirect, from the zone-boundary point k = (0.5, 0.5, 0.5) to the zone-boundary point k = (0.5, 0.5, 0). At their nearest, the two edges' k-points lie 0.25 Å⁻¹ apart. The least direct gap lies at the zone-boundary point k = (0.5, 0.5, 0.5). Here k is in the reciprocal axes of the conventional cell."]}, "run_times": {"relaxation_and_ground_state": ["The learned potential PET-MAD, first guess at the structure, which DFT may not use (76 atoms): 57 s on 4 vCPUs (Intel Xeon).", "r²SCAN+rVV10 single point, 2 runs (76 atoms, 18 k-points, spin-polarised): 14 to 17 s each on 16 vCPUs (AMD EPYC).", "r²SCAN+rVV10 relaxation, 5 runs (76 atoms): from 12 s (18 k-points, 2 steps) to 44 s (12 k-points, 9 steps) on 16 vCPUs, summing to 2.2 min.", "r²SCAN+rVV10 single point with band energies, 3 runs (76 atoms, 18 k-points): from 9 s (bands at 15 k-points) to 96 s (bands at 96 k-points) on 16 vCPUs, summing to 2.3 min.", "Together these used 85 vCPU-minutes."]}}